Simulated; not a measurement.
{"formula": "ZnP2O6", "space_group": "C2/c", "property": "shifts of the vibrations at Γ with pressure", "method": {"name": "harmonic modes at Γ, from force constants by perturbation theory in r²SCAN, in cells with 2% less and more volume, with the shape and atoms relaxed", "program": "The DFT code, with our own scripts for the modes and their slopes", "known_error": "In our tests on 14 insulators without moments, half of 62 measured slopes, all under 10 cm⁻¹ per GPa, were met within 0.4, and nine in ten within 1.1."}, "notes": ["A Grüneisen parameter is −d ln ν/d ln V, and a slope is that times the frequency over the bulk modulus, both at zero pressure and 0 K.", "In our tests, two codes' Grüneisen parameters differed by up to 0.15 for lines above 170 cm⁻¹, and mostly by up to 0.4 for those from 90 to 150, and none under 90 was compared. For a line near 90 cm⁻¹ that pressure softens fast, they were −5.9 and −4.4.", "Polar modes are taken at their transverse frequencies.", "The cell's angles change too, so the axes' changes needn't add up to the volume's.", "The remaining notes are on the crystal's structure and ground state.", "The gap in r²SCAN is typically 20 to 30% too narrow, by our tests."], "values": {"highest_mode_slope_cm-1_per_GPa": 4.8, "highest_mode_gruneisen_parameter": 0.32, "least_gruneisen_parameter_of_modes_from_50_cm-1": -0.8, "modes": [{"frequency_cm-1": 98, "symmetry": "Ag", "allowed_in": "Raman", "gruneisen_parameter": 0.5, "slope_cm-1_per_GPa": 0.6, "kinetic_energy_and_motion": "O 79%, P 20%"}, {"frequency_cm-1": 104, "symmetry": "Bu", "allowed_in": "infrared", "gruneisen_parameter": 0.1, "slope_cm-1_per_GPa": 0.1, "kinetic_energy_and_motion": "O 77%, Zn 17%"}, {"frequency_cm-1": 107, "symmetry": "Bg", "allowed_in": "Raman", "gruneisen_parameter": 1.0, "slope_cm-1_per_GPa": 1.2, "kinetic_energy_and_motion": "O 64%, P 31%"}, {"frequency_cm-1": 121, "symmetry": "Au", "allowed_in": "infrared", "gruneisen_parameter": -0.8, "slope_cm-1_per_GPa": -1.1, "kinetic_energy_and_motion": "O 50%, Zn 38%"}, {"frequency_cm-1": 131, "symmetry": "Ag", "allowed_in": "Raman", "gruneisen_parameter": 1.3, "slope_cm-1_per_GPa": 2.0, "kinetic_energy_and_motion": "Zn 74%"}, {"frequency_cm-1": 139, "symmetry": "Bg", "allowed_in": "Raman", "gruneisen_parameter": 0.8, "slope_cm-1_per_GPa": 1.3, "kinetic_energy_and_motion": "Zn 79%, O 16%"}, {"frequency_cm-1": 162, "symmetry": "Bu", "allowed_in": "infrared", "gruneisen_parameter": 0.1, "slope_cm-1_per_GPa": 0.2, "kinetic_energy_and_motion": "O 53%, Zn 39%"}, {"frequency_cm-1": 174, "symmetry": "Ag", "allowed_in": "Raman", "gruneisen_parameter": 0.27, "slope_cm-1_per_GPa": 0.6, "kinetic_energy_and_motion": "O 70%, P 30%"}, {"frequency_cm-1": 180, "symmetry": "Bg", "allowed_in": "Raman", "gruneisen_parameter": 0.28, "slope_cm-1_per_GPa": 0.6, "kinetic_energy_and_motion": "Zn 86%"}, {"frequency_cm-1": 187, "symmetry": "Ag", "allowed_in": "Raman", "gruneisen_parameter": 1.33, "slope_cm-1_per_GPa": 3.0, "kinetic_energy_and_motion": "O 62%, P 23%, Zn 15%"}, {"frequency_cm-1": 201, "symmetry": "Au", "allowed_in": "infrared", "gruneisen_parameter": 2.3, "slope_cm-1_per_GPa": 5.5, "kinetic_energy_and_motion": "O 65%, Zn 27%"}, {"frequency_cm-1": 213, "symmetry": "Bu", "allowed_in": "infrared", "gruneisen_parameter": 0.1, "slope_cm-1_per_GPa": 0.3, "kinetic_energy_and_motion": "O 50%, Zn 39%"}, {"frequency_cm-1": 240, "symmetry": "Bg", "allowed_in": "Raman", "gruneisen_parameter": 2.06, "slope_cm-1_per_GPa": 5.9, "kinetic_energy_and_motion": "O 74%"}, {"frequency_cm-1": 244, "symmetry": "Bu", "allowed_in": "infrared", "gruneisen_parameter": 2.38, "slope_cm-1_per_GPa": 6.9, "kinetic_energy_and_motion": "O 62%, Zn 35%"}, {"frequency_cm-1": 279, "symmetry": "Ag", "allowed_in": "Raman", "gruneisen_parameter": 1.87, "slope_cm-1_per_GPa": 6.2, "kinetic_energy_and_motion": "O 83%"}, {"frequency_cm-1": 304, "symmetry": "Bg", "allowed_in": "Raman", "gruneisen_parameter": 0.36, "slope_cm-1_per_GPa": 1.3, "kinetic_energy_and_motion": "O 87%"}, {"frequency_cm-1": 313, "symmetry": "Au", "allowed_in": "infrared", "gruneisen_parameter": 1.02, "slope_cm-1_per_GPa": 3.8, "kinetic_energy_and_motion": "O 78%, P 18%"}, {"frequency_cm-1": 329, "symmetry": "Au", "allowed_in": "infrared", "gruneisen_parameter": 0.8, "slope_cm-1_per_GPa": 3.1, "kinetic_energy_and_motion": "O 97%"}, {"frequency_cm-1": 350, "symmetry": "Ag", "allowed_in": "Raman", "gruneisen_parameter": 0.19, "slope_cm-1_per_GPa": 0.8, "kinetic_energy_and_motion": "O 98%"}, {"frequency_cm-1": 352, "symmetry": "Bg", "allowed_in": "Raman", "gruneisen_parameter": 0.64, "slope_cm-1_per_GPa": 2.7, "kinetic_energy_and_motion": "O 88%"}, {"frequency_cm-1": 359, "symmetry": "Bg", "allowed_in": "Raman", "gruneisen_parameter": 0.55, "slope_cm-1_per_GPa": 2.3, "kinetic_energy_and_motion": "O 84%"}, {"frequency_cm-1": 365, "symmetry": "Bu", "allowed_in": "infrared", "gruneisen_parameter": 0.91, "slope_cm-1_per_GPa": 4.0, "kinetic_energy_and_motion": "O 81%, P 15%"}, {"frequency_cm-1": 372, "symmetry": "Ag", "allowed_in": "Raman", "gruneisen_parameter": 0.58, "slope_cm-1_per_GPa": 2.6, "kinetic_energy_and_motion": "O 83%, P 17%"}, {"frequency_cm-1": 380, "symmetry": "Au", "allowed_in": "infrared", "gruneisen_parameter": 0.46, "slope_cm-1_per_GPa": 2.1, "kinetic_energy_and_motion": "O 84%, P 16%"}, {"frequency_cm-1": 382, "symmetry": "Bu", "allowed_in": "infrared", "gruneisen_parameter": 0.35, "slope_cm-1_per_GPa": 1.6, "kinetic_energy_and_motion": "O 88%"}, {"frequency_cm-1": 453, "symmetry": "Bu", "allowed_in": "infrared", "gruneisen_parameter": 0.02, "slope_cm-1_per_GPa": 0.1, "kinetic_energy_and_motion": "O 60%, P 39%"}, {"frequency_cm-1": 456, "symmetry": "Bg", "allowed_in": "Raman", "gruneisen_parameter": 0.14, "slope_cm-1_per_GPa": 0.8, "kinetic_energy_and_motion": "O 64%, P 34%"}, {"frequency_cm-1": 470, "symmetry": "Au", "allowed_in": "infrared", "gruneisen_parameter": 0.3, "slope_cm-1_per_GPa": 1.7, "kinetic_energy_and_motion": "O 70%, P 30%"}, {"frequency_cm-1": 485, "symmetry": "Ag", "allowed_in": "Raman", "gruneisen_parameter": 0.31, "slope_cm-1_per_GPa": 1.8, "kinetic_energy_and_motion": "O 68%, P 32%"}, {"frequency_cm-1": 512, "symmetry": "Au", "allowed_in": "infrared", "gruneisen_parameter": 0.27, "slope_cm-1_per_GPa": 1.6, "kinetic_energy_and_motion": "O 70%, P 30%"}, {"frequency_cm-1": 550, "symmetry": "Bu", "allowed_in": "infrared", "gruneisen_parameter": 0.14, "slope_cm-1_per_GPa": 0.9, "kinetic_energy_and_motion": "O 64%, P 34%"}, {"frequency_cm-1": 559, "symmetry": "Ag", "allowed_in": "Raman", "gruneisen_parameter": 0.24, "slope_cm-1_per_GPa": 1.6, "kinetic_energy_and_motion": "O 63%, P 35%"}, {"frequency_cm-1": 562, "symmetry": "Bg", "allowed_in": "Raman", "gruneisen_parameter": 0.4, "slope_cm-1_per_GPa": 2.7, "kinetic_energy_and_motion": "O 73%, P 25%"}, {"frequency_cm-1": 567, "symmetry": "Bg", "allowed_in": "Raman", "gruneisen_parameter": 0.27, "slope_cm-1_per_GPa": 1.9, "kinetic_energy_and_motion": "O 96%"}, {"frequency_cm-1": 570, "symmetry": "Au", "allowed_in": "infrared", "gruneisen_parameter": 0.28, "slope_cm-1_per_GPa": 1.9, "kinetic_energy_and_motion": "O 98%"}, {"frequency_cm-1": 692, "symmetry": "Bu", "allowed_in": "infrared", "gruneisen_parameter": 0.34, "slope_cm-1_per_GPa": 2.8, "kinetic_energy_and_motion": "O 68%, P 31%"}, {"frequency_cm-1": 722, "symmetry": "Ag", "allowed_in": "Raman", "gruneisen_parameter": 0.47, "slope_cm-1_per_GPa": 4.0, "kinetic_energy_and_motion": "O 70%, P 30%"}, {"frequency_cm-1": 776, "symmetry": "Au", "allowed_in": "infrared", "gruneisen_parameter": 0.28, "slope_cm-1_per_GPa": 2.6, "kinetic_energy_and_motion": "P 83%, O 17%; stretches P–O"}, {"frequency_cm-1": 779, "symmetry": "Bg", "allowed_in": "Raman", "gruneisen_parameter": 0.27, "slope_cm-1_per_GPa": 2.5, "kinetic_energy_and_motion": "P 83%, O 17%; stretches P–O"}, {"frequency_cm-1": 885, "symmetry": "Bu", "allowed_in": "infrared", "gruneisen_parameter": 0.46, "slope_cm-1_per_GPa": 4.9, "kinetic_energy_and_motion": "O 85%; stretches P–O"}, {"frequency_cm-1": 888, "symmetry": "Ag", "allowed_in": "Raman", "gruneisen_parameter": 0.49, "slope_cm-1_per_GPa": 5.1, "kinetic_energy_and_motion": "O 85%, P 15%; stretches P–O"}, {"frequency_cm-1": 1025, "symmetry": "Au", "allowed_in": "infrared", "gruneisen_parameter": 0.61, "slope_cm-1_per_GPa": 7.4, "kinetic_energy_and_motion": "O 73%, P 27%; stretches P–O"}, {"frequency_cm-1": 1043, "symmetry": "Bg", "allowed_in": "Raman", "gruneisen_parameter": 0.44, "slope_cm-1_per_GPa": 5.5, "kinetic_energy_and_motion": "O 77%, P 23%; stretches P–O"}, {"frequency_cm-1": 1059, "symmetry": "Au", "allowed_in": "infrared", "gruneisen_parameter": 0.34, "slope_cm-1_per_GPa": 4.3, "kinetic_energy_and_motion": "O 97%; stretches P–O"}, {"frequency_cm-1": 1071, "symmetry": "Bg", "allowed_in": "Raman", "gruneisen_parameter": 0.37, "slope_cm-1_per_GPa": 4.7, "kinetic_energy_and_motion": "O 92%; stretches P–O"}, {"frequency_cm-1": 1108, "symmetry": "Bu", "allowed_in": "infrared", "gruneisen_parameter": 0.37, "slope_cm-1_per_GPa": 4.9, "kinetic_energy_and_motion": "O 68%, P 32%; stretches P–O"}, {"frequency_cm-1": 1171, "symmetry": "Ag", "allowed_in": "Raman", "gruneisen_parameter": 0.42, "slope_cm-1_per_GPa": 5.9, "kinetic_energy_and_motion": "O 69%, P 31%; stretches P–O"}, {"frequency_cm-1": 1238, "symmetry": "Ag", "allowed_in": "Raman", "gruneisen_parameter": 0.27, "slope_cm-1_per_GPa": 4.0, "kinetic_energy_and_motion": "O 57%, P 43%; stretches P–O"}, {"frequency_cm-1": 1238, "symmetry": "Bg", "allowed_in": "Raman", "gruneisen_parameter": 0.33, "slope_cm-1_per_GPa": 4.8, "kinetic_energy_and_motion": "O 57%, P 43%; stretches P–O"}, {"frequency_cm-1": 1254, "symmetry": "Au", "allowed_in": "infrared", "gruneisen_parameter": 0.29, "slope_cm-1_per_GPa": 4.3, "kinetic_energy_and_motion": "O 59%, P 41%; stretches P–O"}, {"frequency_cm-1": 1259, "symmetry": "Bu", "allowed_in": "infrared", "gruneisen_parameter": 0.32, "slope_cm-1_per_GPa": 4.8, "kinetic_energy_and_motion": "O 57%, P 43%; stretches P–O"}], "bulk_modulus_GPa": 84, "percent_change_of_axes_for_1_percent_of_volume": {"a": 0.36, "b": 0.46, "c": 0.19}}, "structure": {"cell": {"a": 9.752, "b": 8.874, "c": 4.982, "beta": 108.44}, "sites": [["Zn", "4e", 0, 0.117, 0.25], ["P", "8f", 0.2132, 0.4101, 0.241], ["O", "8f", 0.125, 0.0734, 0.6578], ["O", "8f", 0.148, 0.494, 0.4584], ["O", "8f", 0.1495, 0.2571, 0.191]], "relaxed_in": "r²SCAN", "starting_structure": "a measured one from the Crystallography Open Database"}, "ground_state": {"method": "r²SCAN", "program": "dft", "energy_above_hull_meV_per_atom": 0, "magnetic_order": "none"}, "notes_on_the_results": {"notes": ["A separate calculation of its harmonic spectrum, by frozen waves, found no imaginary mode at its own wavevectors."]}, "run_times": {"this_property": ["r²SCAN relaxation in a fixed cell, 9 runs (18 atoms, 196 k-points): from 10 s (2 steps) to 20 s (6 steps) on 16 vCPUs (AMD EPYC), summing to 2.5 min.", "r²SCAN DFPT Γ-point phonons with their ground state, 3 runs (18 atoms, 48 k-points): 25 to 27 s each on 16 vCPUs (AMD EPYC), summing to 78 s.", "Together these used 61 vCPU-minutes."]}}